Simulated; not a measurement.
{"step": "CCHCHCHCHCC* → CCHCHCCHCC* + H*", "face": "Mo(110)", "about": "Part of a network of reactions for the thermal atomic layer deposition of Mo on itself. The slab was cut from the crystal at rev-vdW-DF2's lattice (a = 3.149 Å), and is 6.7 Å thick, with its lowest 50% of atoms held. In rev-vdW-DF2's tests of this slab with Cl, CO and an adatom, a finer k-mesh than the energies' moved an energy of adsorption by up to 0.03 eV (1.5%), a wider cell (where the site was the same) by 0.02 eV (0.8%), and more held layers by 0.02 eV (0.9%), where the percentages are of those energies' mean size. ", "method": "Plane-wave PAW DFT in our DFT code. rev-vdW-DF2 made the structures and vibrations, from starts that learned potentials proposed, and r²SCAN+rVV10, optB88-vdW and RPBE are single points on those structures. optB88-vdW is close kin to rev-vdW-DF2, so their agreement shows little, and RPBE has no dispersion, so it binds large fragments too weakly. A star marks what is adsorbed. Each fragment is alone in its cell on a clean face, where a film that grows is crowded and rough. Energies are electronic, with no zero-point energy unless they say so. The slab is Mo64, with its lowest 32 atoms held, in a cell of 1.12 nm² by 22.5 Å, with a dipole correction. Its k-mesh is 2×2 shifted for structures and 3×3 for energies, which are extrapolated from a Gaussian smearing of 0.2 eV. Each energy had a search for lower electronic states. rev-vdW-DF2's also tested for a magnet, and the other methods have spin only where it found one. Wavenumbers are with the slab held still, so by the reduced mass the stretch of a bond to one of its atoms is too low, by up to about half where that atom is much the lighter. Reactants and products are each at their lowest found, and apart, from runs that aren't among those timed here. Atoms count as bonded within 1.22 times the sum of their covalent radii plus 0.1 Å, and hollows of different stacking aren't told apart.", "search": "The learned potential PET-MAD began 18 scans and 40 guesses with the bonds half made, and refined the lowest, which it also tried at 24 other places. Another learned potential climbed from 32 copies of the lowest tops. DFT tried 2 of the lowest paths, and a lower one may exist. Moves between sites and conformers are taken to be faster than the step. One calculator jumped between all these structures, which is the likely cause of any warning on its trajectory's energy.", "known_errors": ["Against 15 barriers of small molecules on Ru, Rh, Ir and NiAl, derived from measurements (three are those of functionals that match molecular beams, one of them RPBE), the mean absolute error was 0.41 eV (46% of the mean size) in rev-vdW-DF2, 0.50 (55%) in r²SCAN+rVV10, 0.35 (39%) in optB88-vdW and 0.16 (18%) in RPBE. On average rev-vdW-DF2 put the 7 from the gas 0.56 eV (77%) too low, the 5 splittings on the surface 0.29 eV (31%) too low and the 3 recombinations 0.28 eV (22%) too high. In rev-vdW-DF2, 29 differences between them of over 0.2 eV (0.87 on average) were 58% off, and 86% had the right sign. So rev-vdW-DF2 missed our pass mark (0.2 eV and 25%, with differences under 50% off and 85% right in sign). RPBE met it. Trends between faces are barely tested. No measured case had a halogen, a precursor or a large ligand, or was on Mo or a silicide.", "A random 162 steps were searched again on PET-MAD alone, about three times as hard and from another seed. In rev-vdW-DF2 its top was over 0.1 eV lower (about 14% of a typical barrier) in 24, and that much higher in 11. Only 10 of the lower ones were converged saddles that lead to the products, and those were at most 0.5 eV lower.", "As a test of the program alone, VASP made r²SCAN+rVV10 single points on the same structures for 1099 steps of smaller fragments without spin. Its barriers differed from our DFT code's by a mean 0.004 eV (0.6% of their mean size), and by at most 0.03."], "outcome": "The top is a saddle that was converged on DFT's forces, with a negative curvature along its mode. DFT relaxations from its two sides gave the structures before and after it. Those could stop at 0.05 eV/Å, so either may be a shelf and no true minimum.", "top_above_the_reactants_eV": {"rev-vdW-DF2": 0.6, "r²SCAN+rVV10": 0.61, "optB88-vdW": 0.66, "RPBE": 0.65, "range": "0.06 eV, 10% of their mean size (0.06 eV without RPBE)"}, "reaction_energy_eV": {"rev-vdW-DF2": -0.28, "r²SCAN+rVV10": -0.36, "optB88-vdW": -0.27, "RPBE": -0.26, "range": "0.10 eV, 34% of their mean size (0.09 eV without RPBE)", "signs": "agree"}, "rates": {"about": "By transition-state theory, at kT/h over the highest in free energy of the top and the two sides, with no tunnelling, diffusion or count of equivalent paths. Where two fragments meet, a constant is per site, and is to be multiplied by both coverages. The adsorbate's atoms vibrate harmonically on a rigid slab, with imaginary modes and those under 50 cm⁻¹ raised to that, which understates the entropy of what is loosely bound.", "°C": [200, 300, 400], "forward": {"rev-vdW-DF2_zero_point_change_to_the_top_eV": -0.15, "rev-vdW-DF2_prefactor_over_the_top_at_300_°C_per_s": "1.3e+13", "log10_rate_constant_per_s": {"rev-vdW-DF2": [8.3, 9.2, 9.9], "r²SCAN+rVV10": [8.2, 9.1, 9.8], "optB88-vdW": [7.6, 8.6, 9.4], "RPBE": [7.7, 8.8, 9.5], "range": [0.7, 0.6, 0.5], "range_without_RPBE": [0.7, 0.6, 0.5]}}, "backward": {"rev-vdW-DF2_zero_point_change_to_the_top_eV": -0.03, "rev-vdW-DF2_prefactor_over_the_top_at_300_°C_per_s": "1.3e+13", "log10_rate_constant_per_s": {"rev-vdW-DF2": [4.0, 5.7, 6.8], "r²SCAN+rVV10": [3.2, 5.0, 6.2], "optB88-vdW": [3.5, 5.2, 6.4], "RPBE": [3.8, 5.5, 6.7], "range": [0.8, 0.7, 0.6], "range_without_RPBE": [0.8, 0.7, 0.6]}}}, "in_rev-vdW-DF2": {"apart": {"CCHCHCHCHCC*": "C to 3 Mo (×3); C to 1 Mo (×3); C to 2 Mo", "CCHCHCCHCC*": "C to 3 Mo (×4); C to 1 Mo (×3)", "H*": "H to 3 Mo"}, "along_the_path": {"before": {"eV_against_the_top_on_the_structures_mesh": -0.55, "parting_C5–H6_Å": 1.13, "bonded": "C to 3 Mo (×2); C to 1 Mo (×3); C to 2 Mo; C to 4 Mo"}, "top": {"eV_against_the_top_on_the_structures_mesh": 0.0, "parting_C5–H6_Å": 1.61, "bonded": "C to 3 Mo (×3); C to 1 Mo (×3); H to 1 Mo; C to 4 Mo"}, "after": {"eV_against_the_top_on_the_structures_mesh": -0.85, "parting_C5–H6_Å": 2.79, "bonded": "C to 3 Mo (×3); C to 1 Mo (×3); H to 3 Mo; C to 4 Mo"}}, "at_the_top": {"bonds_to_the_slab_Å": {"C1–Mo(s)": [2.02, 2.2, 2.22], "C2–Mo(s)": [2.18, 2.23, 2.42], "C3–Mo(s)": [2.27], "C5–Mo(s)": [2.3, 2.39, 2.52], "H6–Mo(s)": [1.81], "C7–Mo(s)": [2.44], "C9–Mo(s)": [2.42], "C11–Mo(s)": [1.99, 2.2, 2.38, 2.57]}, "own_bonds_Å": {"C1–C2": 1.38, "C2–C3": 1.42, "C3–C5": 1.45, "C5–C7": 1.45, "C7–C9": 1.4, "C9–C11": 1.41}, "bader_charge_e": -2.77, "bader_charges_e": {"C1": -0.71, "C2": -0.54, "C3": -0.09, "C5": -0.36, "C7": -0.11, "C9": -0.07, "C11": -0.88}, "work_function_eV": {"clean": 4.84, "with_it": 4.44}, "d_band_centre_of_the_bonded_atoms_when_clean_eV": -0.21, "largest_move_of_a_slab_atom_Å": 0.3, "wavenumbers_cm-1": "977i 168 193 239 259 320 347 362 387 396 418 455 481 515 544 597 729 764 802 874 950 1023 1127 1147 1212 1281 1380 1422 1505 1615 3024 3027 3048", "structure_Å": "C1 0.00 0.00 1.36; C2 1.22 -0.61 1.53; C3 2.29 -1.20 2.25; H4 2.13 -1.92 3.05; C5 3.63 -0.81 1.87; H6 3.48 0.79 1.85; C7 4.67 -1.57 2.56; H8 4.36 -2.34 3.27; C9 6.03 -1.28 2.38; H10 6.78 -1.80 2.97; C11 6.36 -0.42 1.31; Mo(s) -0.33 -1.72 0.03; Mo(s) -1.25 0.95 0.08; Mo(s) 1.51 0.94 0.02; Mo(s) 2.42 -1.79 0.06; Mo(s) 5.17 -1.90 0.20; Mo(s) 4.30 0.67 0.24; Mo(s) 7.88 -1.72 0.02; Mo(s) 7.00 0.94 0.02"}}, "run_times": ["a search for a fragment's poses with the learned potential PET-MAD (75 atoms): 186 s on 16 vCPUs (AMD EPYC).", "a search for a step's saddles with the learned potential PET-MAD (75 atoms): 768 s on 16 vCPUs (AMD EPYC).", "rev-vdW-DF2 search for a saddle and its ends in our DFT code, with the learned potential PET-MAD choosing the steps (75 atoms): 452 s on 16 vCPUs (AMD EPYC).", "rev-vdW-DF2 relaxation of a slab in our DFT code (64 atoms): 29 s on 16 vCPUs (AMD EPYC).", "rev-vdW-DF2 single point on a slab in our DFT code, with a search for lower electronic states, 3 runs (64 to 75 atoms): 19 to 303 s each on 16 vCPUs (AMD EPYC).", "r²SCAN+rVV10 single point on a slab in our DFT code, with a search for lower electronic states, 2 runs (64 to 75 atoms): 117 to 123 s each on 16 vCPUs (AMD EPYC).", "optB88-vdW single point on a slab in our DFT code, with a search for lower electronic states, 2 runs (64 to 75 atoms): 37 to 52 s each on 16 vCPUs (AMD EPYC).", "RPBE single point on a slab in our DFT code, with a search for lower electronic states, 2 runs (64 to 75 atoms): 32 to 34 s each on 16 vCPUs (AMD EPYC).", "searches for saddles and their ends with a learned potential, and not DFT (75 atoms): 20 s on one shared H100.", "rev-vdW-DF2 force constants of an adsorbate by finite differences in our DFT code, 2 runs (75 atoms): 376 to 416 s each on 16 vCPUs (AMD EPYC)."]}